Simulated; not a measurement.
{"formula": "AgCoPdO4", "space_group": "Imma", "property": "dielectric response", "method": {"name": "r²SCAN+U (U = 2.3 eV on Co) perturbation theory, at 0 K", "program": "dft", "known_error": "In our tests against measurements, in r²SCAN without a U, electronic permittivities over 5, in transition metals' compounds, were typically 16% too high (12 crystals), and static ones under 20 in those compounds were 13% off (10, mostly measured at room temperature)."}, "notes": ["In our tests on crystals that have gaps under 1.5 eV and no Pb or Bi, the electronic permittivity was up to 40% off.", "The indices and the reflectance, at normal incidence, hold well below the gap and above the vibrations, and the polarisability is by Clausius and Mossotti's relation. A single permittivity is a mean over directions, and the single index and the reflectance follow from the mean electronic permittivity. The principal indices are listed lowest first, and the birefringence is their spread.", "Tensors have x along a and y in the plane of a and b, and a Born tensor is that of the atom at its site's listed position, with a row for each direction of the field. An element's sites are numbered in the structure's order.", "The listed frequencies are harmonic, at Γ and transverse, with each degenerate set given once. Stability away from Γ wasn't calculated.", "The remaining notes are on the crystal's structure and ground state.", "r²SCAN+U puts Cu's and Ag's filled d levels too high, so such a compound's gap is typically 0.8 to 1.5 eV too narrow, and can close."], "caution": "Some of these results are doubtful; see the notes after them.", "values": {"static_permittivity": 14.9, "electronic_permittivity": 11.4, "ionic_permittivity": 3.55, "refractive_index": 3.38, "principal_refractive_indices": [3.118, 3.425, 3.566], "birefringence": 0.449, "reflectance_below_the_gap": 0.295, "electronic_polarisability_Å3_per_formula_unit": 14.6, "static_permittivity_tensor": [[12.0, 0, 0], [0, 18.0, 0], [0, 0, 14.7]], "electronic_permittivity_tensor": [[9.72, 0, 0], [0, 12.7, 0], [0, 0, 11.7]], "born_charges_e": [{"site": "Ag", "mean": 1.03, "tensor": [[0.89, 0, 0], [0, 1.39, 0], [0, 0, 0.8]]}, {"site": "Co", "mean": 2.42, "tensor": [[3.33, 0, 1.62], [0, 1.54, 0], [2.03, 0, 2.39]]}, {"site": "Pd", "mean": 3.15, "tensor": [[0.87, 0, 0], [0, 5.51, 2.41], [0, 2.08, 3.06]]}, {"site": "O1", "mean": -1.55, "tensor": [[-1.78, 0, 0], [0, -1.23, -0.59], [0, -1.13, -1.65]]}, {"site": "O2", "mean": -1.75, "tensor": [[-0.76, 0, -0.94], [0, -3.0, 0], [-0.65, 0, -1.48]]}], "infrared_active_frequencies_cm-1": [117, 124, 143, 178, 201, 288, 320, 336, 340, 425, 479, 479, 491, 517, 534, 540, 601, 614, 645, 648], "permittivity_that_each_adds": [0.14, 0.06, 0.1, 0.03, 0.01, 0.04, 0.4, 0.11, 0.06, 0.01, 0.07, 0.16, 0.6, 0.63, 0.62, 0.51, 0.0, 0.0, 0.03, 0.0], "other_optical_frequencies_cm-1": [90, 104, 120, 184, 328, 424, 438, 446, 454, 463, 469, 474, 474, 479, 506, 557, 559, 566, 640], "highest_polar_longitudinal_frequency_cm-1": 649}, "structure": {"cell": {"a": 5.812, "b": 6.328, "c": 8.557}, "sites": [["Ag", "4e", 0, 0.25, 0.6513], ["Co", "4c", 0.25, 0.25, 0.25], ["Pd", "4a", 0, 0, 0], ["O", "8h", 0, 0.0536, 0.2347], ["O", "8i", 0.2202, 0.25, 0.0252]], "relaxed_in": "r²SCAN+U (U = 2.3 eV on Co)", "starting_structure": "a calculated one from the Alexandria database"}, "ground_state": {"method": "r²SCAN+U", "program": "dft", "energy_above_hull_meV_per_atom": 37, "magnetic_order": "none"}, "notes_on_the_results": {"notes": ["The k-mesh may be coarse for the vibrations. It wasn't refined further, since a small error in their forces would change the static permittivity by under 4%.", "The least direct gap is only 0.90 eV in r²SCAN+U, whose gaps are usually too narrow, so the electronic permittivity and the figures that grow with it may be too large. In our tests r²SCAN's ε∞ was 7% above measurement in GaAs, but 29% in Cu₂O, whose band edge has d states.", "Of the 3.55 that the ions add to the mean permittivity, 0.63 comes from the vibration at 517 cm⁻¹ (kinetic energy 76% O and 18% Co), 0.62 from that at 534 cm⁻¹ (84% O) and 0.60 from that at 491 cm⁻¹ (82% O and 18% Pd). The lowest vibration that adds 0.1 or more is at 117 cm⁻¹ (66% Ag, 14% Pd and 11% Co), and adds 0.14. The polar vibrations' mean frequency, weighted by what each adds and taken over inverse squares, is 319 cm⁻¹.", "The lowest optical vibration's kinetic energy is 99% Ag, and the highest one's 98% O.", "The structure's symmetry forbids piezoelectricity."]}, "run_times": {"this_property": ["r²SCAN+U DFPT Γ-point phonons, permittivity and Born charges with their ground state (14 atoms, 144 k-points, further k-points of its own for the field's response): 2.3 min on 16 vCPUs (Intel Xeon)."]}}